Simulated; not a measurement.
{"title": "Mo dissolved in NbAl₃", "series": ["Guests in NbAl₃, on the Al site", "Guests in NbAl₃, on the Nb site", "Mo in intermetallic compounds, on a host atom's site"], "method": "Plane-wave PAW DFT in our DFT code, in a neutral periodic cell of the ideal crystal, of fixed size, at 0 K, with no zero-point energy or spin–orbit coupling. The learned potential PET-OMat-S 1.0 proposed starting structures, and gives none of the values. r²SCAN relaxed them with quicker settings: a 2×2×2 k-mesh, a smearing of 0.2 eV, coarser grids, larger cores for a host's late metals, and plane waves that fade out around 390 eV. r²SCAN's energies are single points at those structures, on a 6×6×5 mesh (interpolated from a coarser one) with that cutoff at 450 eV and a search for lower electronic and magnetic states, and are extrapolated from a smearing of 0.1 eV to none. PBEsol, RPBE and optB86b-vdW gave single points on the coarse mesh, with spin only where r²SCAN has moments and with those structures stretched to each one's own lattice, and take r²SCAN's correction for the mesh.", "definitions": "A solution energy is that of putting one guest atom in the crystal, and is positive where that costs energy. The guest comes from body-centred cubic Mo. A removed host atom goes to a reservoir at either of two limits. Each is where the host meets that pure element (body-centred cubic Nb; face-centred cubic Al) or, if that comes first, where the other element's vacancies cost nothing. Each method has its own limits, which are named as in r²SCAN. These are outer bounds, which ignore antisites, the host's other compounds and any that the guest would form. A relaxation volume is by how much the defect would swell the crystal at a fixed shape (which the bulk modulus also assumes), from the cell's pressure. The strain energy is roughly what that swelling would take off the solution energy, and hasn't been taken off. A route's highest saddle includes the making of any vacancy, and so is its activation energy in equilibrium, along its easiest direction. Routes and sites that aren't listed aren't compared, and may be lower.", "known_errors": "These solution energies haven't been checked against measurements. In compounds, activation energies were on average 51% off the measured ones, and 9 of 10 were too high. That misses our mark for the values. In tests, a final mesh 1.6 times as dense moved 9 solution energies by 0.03 eV on average (0.9% of their size, and 0.06 eV at most). Cells of twice the size moved 15 solution energies by 0.05 eV on average (1.4% of their size, and 0.19 eV at most). VASP in our DFT code's place moved 9 solution energies by 0.01 eV on average (0.3% of their size, and 0.03 eV at most).", "doubts": ["Some of these results are doubtful; see the notes after them."], "host": {"name": "NbAl₃", "structure": "TiAl₃ type", "space_group": "I4/mmm (139)", "r²SCAN lattice constants, Å": [3.835, 3.835, 8.579], "r²SCAN bulk modulus, GPa": 136, "supercell": "108 sites, at least 11.5 Å from their images", "formation energy, eV per atom": {"r²SCAN": -0.48, "PBEsol": -0.42, "RPBE": -0.42, "optB86b-vdW": -0.42}, "r²SCAN mean Bader charges, e": {"Nb": -0.58, "Al": 0.19}, "r²SCAN chemical potentials, in eV from the pure elements'": {"Nb-rich": {"Nb": 0.0, "Al": -0.64}, "Al-rich": {"Nb": -1.93, "Al": 0.0}}}, "sites": {"on the Nb site": {"solution energy, eV": {"against pure Nb": {"r²SCAN": 0.43, "PBEsol": 0.47, "RPBE": 0.46, "optB86b-vdW": 0.45}, "Nb-rich": {"r²SCAN": 0.43, "PBEsol": 0.47, "RPBE": 0.46, "optB86b-vdW": 0.45}, "Al-rich": {"r²SCAN": -1.49, "PBEsol": -1.23, "RPBE": -1.21, "optB86b-vdW": -1.22}}, "agreement": "r²SCAN, PBEsol, RPBE and optB86b-vdW put its value against pure Nb from 0.43 to 0.47 eV, a spread of 9% of r²SCAN's value.", "in r²SCAN": {"guest's nearest atoms' distances, Å": {"Al": [2.69, 2.69, 2.69, 2.69, 2.87, 2.87, 2.87, 2.87, 2.88, 2.88, 2.88, 2.88]}, "guest's Bader charge, e": -1.86, "guest's Bader volume, Å³": 25.7, "guest's moment, μB": 0.0, "relaxation volume, Å³": -4.3, "those distances in the perfect crystal, Å": {"Al": [2.71, 2.71, 2.71, 2.71, 2.88, 2.88, 2.88, 2.88, 2.88, 2.88, 2.88, 2.88]}, "guest's distance from the site, Å": 0.0, "largest move of a host atom, Å": 0.02, "strain energy of the fixed cell, eV": 0.0, "atoms around the guest (x y z from it, Å)": "Al -1.90 -1.90 0.00; Al 1.90 -1.90 0.00; Al -1.90 1.90 0.00; Al 1.90 1.90 0.00; Al -1.91 0.00 2.14; Al 0.00 -1.91 2.15; Al 0.00 1.91 2.14; Al 1.91 0.00 2.14; Al 0.00 -1.91 -2.15; Al -1.91 0.00 -2.15; Al 0.00 1.91 -2.15; Al 1.91 0.00 -2.15"}}, "on the Al site": {"solution energy, eV": {"against pure Al": {"r²SCAN": 2.1, "PBEsol": 2.05, "RPBE": 1.94, "optB86b-vdW": 2.03}, "Nb-rich": {"r²SCAN": 1.45, "PBEsol": 1.49, "RPBE": 1.38, "optB86b-vdW": 1.47}, "Al-rich": {"r²SCAN": 2.1, "PBEsol": 2.05, "RPBE": 1.94, "optB86b-vdW": 2.03}}, "agreement": "r²SCAN, PBEsol, RPBE and optB86b-vdW put its value against pure Al from 1.94 to 2.10 eV, a spread of 8% of r²SCAN's value.", "in r²SCAN": {"guest's nearest atoms' distances, Å": {"Nb": [2.75, 2.75, 2.75, 2.75], "Al": [2.86, 2.86, 2.86, 2.86, 2.86, 2.86, 2.86, 2.86]}, "guest's Bader charge, e": -0.76, "guest's Bader volume, Å³": 20.2, "guest's moment, μB": 0.55, "relaxation volume, Å³": 2.9, "those distances in the perfect crystal, Å": {"Nb": [2.71, 2.71, 2.71, 2.71], "Al": [2.88, 2.88, 2.88, 2.88, 2.88, 2.88, 2.88, 2.88]}, "guest's distance from the site, Å": 0.0, "largest move of a host atom, Å": 0.04, "strain energy of the fixed cell, eV": 0.0, "atoms around the guest (x y z from it, Å)": "Nb -1.94 1.94 0.00; Nb 1.94 -1.94 0.00; Nb 1.95 1.94 0.00; Nb -1.94 -1.95 0.00; Al 0.00 1.92 -2.12; Al -1.92 0.00 -2.12; Al 0.00 1.92 2.12; Al -1.92 0.00 2.12; Al 0.00 -1.92 -2.12; Al 0.00 -1.92 2.12; Al 1.92 0.00 -2.12; Al 1.92 0.00 2.12", "each Wyckoff site's energy over the lowest, with the quicker settings, eV": [["2b", 0.0], ["4d", 0.21]]}}}, "compared": {"Nb-rich": {"lowest of these sites": {"r²SCAN": "Nb site", "PBEsol": "Nb site", "RPBE": "Nb site", "optB86b-vdW": "Nb site"}, "each route's highest saddle over the guest on its lowest site, eV": {"by Al vacancies": {"r²SCAN": 3.56, "PBEsol": 3.39, "RPBE": 3.08, "optB86b-vdW": 3.25}}}, "Al-rich": {"lowest of these sites": {"r²SCAN": "Nb site", "PBEsol": "Nb site", "RPBE": "Nb site", "optB86b-vdW": "Nb site"}, "each route's highest saddle over the guest on its lowest site, eV": {"by Al vacancies": {"r²SCAN": 6.77, "PBEsol": 6.22, "RPBE": 5.87, "optB86b-vdW": 6.05}}}}, "notes_on_the_results": {"doubts": ["The route by Al vacancies has doubts, which its own record lists."]}, "run_times": ["r²SCAN relaxation of the perfect supercell, in our DFT code (108 atoms): 38 s on 16 vCPUs (AMD EPYC).", "r²SCAN single points at the full cutoff, on the fine mesh with a search for lower electronic states, and on the coarse mesh, in our DFT code, 3 runs (108 atoms): 27 to 29 s each on one H100.", "single points in PBEsol, RPBE, optB86b-vdW, in our DFT code, 3 runs (108 atoms): 9 to 30 s each on one H100.", "relaxations of a reference crystal or molecule in each functional, in our DFT code, 8 runs (1 to 4 atoms): 4 to 59 s each on 8 vCPUs (AMD EPYC, AMD EPYC 9755).", "a search for single sites' forms with the learned potential PET-OMat-S 1.0, which only proposes structures, 2 runs (108 atoms): 48 to 123 s each on 4 vCPUs (AMD EPYC).", "r²SCAN relaxations of one site, in our DFT code, 2 runs (108 atoms): 103 to 317 s each on 8 vCPUs (AMD EPYC 9755)."]}